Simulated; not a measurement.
{"formula": "TiFePt2", "space_group": "I4/mmm", "property": "magnetic ground state among collinear orders", "method": {"name": "r²SCAN", "program": "dft", "known_error": "On metals of V to Ni other than oxides and halides in our tests, it told rightly whether a magnet has a net moment or is an antiferromagnet in 82 of 96, made strong magnets' net moments 14% too large on average, and gave moments to 13 of 22 that have no magnetic order. Its competing phases and elements may have used any of our builds. Put on one zero, their energies agreed within 0.13 meV per atom in nine of ten, but about one magnetic run in fifty ended in another state."}, "notes": ["The moments are spins alone, and a site's is that within a sphere whose radius is about 0.4 of its atom's shortest bond.", "The values with spin–orbit coupling rest on a further run, with no atom moved and the spins started along c. All the others leave it out.", "Moments that are too large can reverse the polarisation's sign, as they do in iron.", "In our tests r²SCAN made most magnetic metals' net moments too large, a few by over half. A weak moment can be several times too large, and even a large one may not be real."], "caution": "Some of these results are doubtful; see the notes after them.", "values": {"magnetic_order": "ferromagnetic", "kind_of_order_is_decided_in_this_method": true, "net_moment_μB_per_formula_unit": 2.68, "magnetisation_T": 0.54, "site_moments_μB": {"Ti": -0.45, "Fe": 3.04, "Pt": 0.16}, "spin_polarisation_at_fermi_level_percent": -19, "with_spin_orbit": {"sizes_of_spin_moments_μB": {"Ti": 0.44, "Fe": 3.03, "Pt": 0.16}, "net_spin_moment_μB_per_formula_unit": 2.67}, "without_it_on_the_same_k_points": {"sizes_of_spin_moments_μB": {"Ti": 0.45, "Fe": 3.04, "Pt": 0.16}, "net_spin_moment_μB_per_formula_unit": 2.67}, "list_of_orders": [{"order": "parallel spins", "energy_meV_per_magnetic_atom": 0}, {"order": "spins opposed in none of the Fe–Fe pairs at 3.89 Å and half at 4.71 Å", "energy_meV_per_magnetic_atom": 70}, {"order": "spins opposed in none of the Fe–Fe pairs at 3.89 Å and all at 4.71 Å", "energy_meV_per_magnetic_atom": 106}, {"order": "spins opposed in all of the Fe–Fe pairs at 3.89 Å and half at 4.71 Å", "energy_meV_per_magnetic_atom": 123}]}, "structure": {"cell": {"a": 3.887, "c": 7.648}, "sites": [["Ti", "2a", 0, 0, 0], ["Fe", "2b", 0, 0, 0.5], ["Pt", "4d", 0, 0.5, 0.25]], "relaxed_in": "r²SCAN", "starting_structure": "a calculated one from the Alexandria database"}, "ground_state": {"method": "r²SCAN", "program": "dft", "energy_above_hull_meV_per_atom": 0}, "notes_on_the_results": {"notes": ["By their coarse meshes of k-points, the list's energies can be several meV off.", "The polarisation is averaged over about 0.1 eV, and is negative since it favours the minority spin.", "An estimate puts this formula's other structure higher. It rests on a stored DFT result in the DFT code's r²SCAN.", "The opposed moments on Ti are too small to count in the order's name, and over 0.5 μB they would make it ferrimagnetic.", "This is the lowest state found from eight collinear starts. The list's distances and energies, per Fe, are from rougher runs with fewer k-points, on the structure relaxed from parallel spins. With the two compared states relaxed and with the full k-points, the best other state of short period (spins opposed in none of the pairs at 3.89 Å and all at 4.71 Å) lies 105 meV per Fe higher. An order that turns over less often, as with two layers up and two down, or unevenly, as with one spin in four, lies closer to parallel spins, at +70 meV per Fe in the rougher runs, but isn't counted as the best other state. The list leaves out further states, from +166 up."]}}